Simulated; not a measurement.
{"formula": "KCu2VBr8", "space_group": "P-1", "property": "effective masses", "method": {"name": "r²SCAN+rVV10 without spin–orbit coupling or phonons, as the bare bands' conductivity masses, averaged over each edge's carriers at 300 K", "program": "The DFT code and BoltzTraP2 26.3.1", "known_error": "We have no test on magnets or on bands as narrow as its holes', whose masses depend strongly on the functional, and whose real carriers often hop as small polarons."}, "notes": ["A carrier's mass is the harmonic mean over directions.", "The distance to the next band is the least at one k-point, among the states within 0.1 eV of the edge.", "The moments are held in their order, which a real crystal may have lost at 300 K. Another order, even of nearly the same energy, can halve or double a heavy mass.", "Values are capped at 50 mₑ. A heavier mass is only rough, and the interpolation's noise can make it far too light.", "The remaining notes are on the crystal's structure and ground state.", "r²SCAN binds monovalent Cu in halides too weakly against divalent Cu and the metal, by 0.3 to 0.5 eV for each Cu atom in our tests against measurement. So it makes the real CuCl, CuBr and CuI unstable, and halides with less Cu too stable.", "Without a U, the gap in r²SCAN+rVV10 of a compound with moments on an open d shell can be several times too narrow.", "r²SCAN+rVV10 can choose the wrong magnetic order, or give one to a crystal that really has none."], "caution": "Some of these results are doubtful; see the notes after them.", "structure": {"cell": {"a": 6.322, "b": 6.695, "c": 8.559, "alpha": 71.24, "beta": 80.27, "gamma": 83.26}, "sites": [["K", "1a", 0, 0, 0], ["Cu", "2i", 0.4665, 0.5284, 0.8105], ["V", "1g", 0, 0.5, 0.5], ["Br", "2i", 0.0798, 0.513, 0.7789], ["Br", "2i", 0.1545, 0.8345, 0.3668], ["Br", "2i", 0.3587, 0.3018, 0.4597], ["Br", "2i", 0.5004, 0.7764, 0.9565]], "relaxed_in": "r²SCAN+rVV10", "starting_structure": "a calculated one from the Alexandria database"}, "values": {"electron_mass_mₑ": 2.7, "electron_masses_by_direction_mₑ": {"along a": 0.93, "at 11° from c": 46, "at 6° from the normal to the ac plane": "over 50"}, "electron_density_of_states_mass_mₑ": 4.8, "effective_density_of_conduction_states_at_300_K_per_cm3": 2.7e+20, "distance_to_the_next_conduction_band_of_its_spin_eV": 0.01, "hole_mass_mₑ": 7.5, "hole_masses_by_direction_mₑ": {"at 6° from a": 4.9, "at 17° from c": 7.8, "at 17° from the normal to the ac plane": 15}, "hole_density_of_states_mass_mₑ": 5.4, "effective_density_of_valence_states_at_300_K_per_cm3": 3.2e+20, "distance_to_the_next_valence_band_of_its_spin_eV": 0.12}, "ground_state": {"method": "r²SCAN+rVV10", "program": "dft", "energy_above_hull_meV_per_atom": 64, "magnetic_order": "antiferromagnetic"}, "notes_on_the_results": {"notes": ["Electrons: 0.93 mₑ along a, 46.5 at 11° from c and 140 at 6° from the normal to the ac plane, with a harmonic mean of 2.71. Their density-of-states mass, with all bands and valleys, is 4.84 mₑ. At the edge's own wavevector, the next band of its spin lies 0.15 eV higher. Among the states within 0.1 eV of the edge, that vertical distance falls to about 0.01 eV.", "The gap of these bands, 0.18 eV, is well under HSE06's, 0.56, but HSE06 can overstate the gaps of such compounds, so either may be the nearer.", "The real crystal may be a metal, without these band edges.", "The magnetic cell is twice as large as the crystal's primitive cell. That folds the bands, so the next band can be the same one, brought from another wavevector."]}, "run_times": {"this_property": ["r²SCAN+rVV10 single point with band energies, 7 runs (24 atoms, 144 k-points, spin-polarised): from 77 s (bands at 160 k-points) to 5.4 min (bands at 300 k-points) on 16 vCPUs, summing to 23 min.", "BoltzTraP2, band interpolation and Boltzmann transport (24 atoms, 16 bands, 581 irreducible k-points): 8 s on 4 vCPUs (AMD EPYC).", "Together these used 6.0 vCPU-hours."]}}